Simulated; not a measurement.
{"formula": "AgMg4(AsO4)3", "space_group": "I-42d", "property": "electric field gradients and quadrupole couplings", "method": {"name": "r²SCAN", "program": "dft", "known_error": "In our tests on 74 crystals, 83 quadrupole couplings of various elements lay typically 10% from the measured ones, and within 25% four times in five, though small ones can be far off."}, "notes": ["The gradients are for atoms at rest. Vzz is the tensor's principal value of largest size. A coupling is the size of eQVzz/h, for the isotope's tabulated quadrupole moment Q (Stone, IAEA, INDC(NDS)-0833, 2021). A site's number counts its element's sites in the structure's order.", "The remaining notes are on the crystal's structure and ground state.", "r²SCAN puts Cu's and Ag's filled d levels too high, so such a compound's gap is typically 0.8 to 1.5 eV too narrow, and can close."], "values": {"sites": {"Ag": {"Vzz_1e21_V_per_m2": 2.61, "asymmetry": 0.0}, "Mg1": {"Vzz_1e21_V_per_m2": 0.74, "asymmetry": 0.06, "isotope": "25Mg", "quadrupole_coupling_size_MHz": 3.58, "highest_NQR_line_MHz": 1.07}, "Mg2": {"Vzz_1e21_V_per_m2": -0.72, "asymmetry": 0.41, "isotope": "25Mg", "quadrupole_coupling_size_MHz": 3.49, "highest_NQR_line_MHz": 1.01}, "As1": {"Vzz_1e21_V_per_m2": 5.8, "asymmetry": 0.0, "Vzz_axis": "along c", "isotope": "75As", "quadrupole_coupling_size_MHz": 43.6, "highest_NQR_line_MHz": 21.8}, "As2": {"Vzz_1e21_V_per_m2": -3.85, "asymmetry": 0.55, "Vzz_axis": "at 31° to its shortest bond (to O)", "isotope": "75As", "quadrupole_coupling_size_MHz": 29.0, "highest_NQR_line_MHz": 15.2}, "O1": {"Vzz_1e21_V_per_m2": 12.2, "asymmetry": 0.07, "isotope": "17O", "quadrupole_coupling_size_MHz": 7.52, "highest_NQR_line_MHz": 2.25}, "O2": {"Vzz_1e21_V_per_m2": 14.4, "asymmetry": 0.13, "isotope": "17O", "quadrupole_coupling_size_MHz": 8.9, "highest_NQR_line_MHz": 2.66}, "O3": {"Vzz_1e21_V_per_m2": 13.6, "asymmetry": 0.26, "isotope": "17O", "quadrupole_coupling_size_MHz": 8.39, "highest_NQR_line_MHz": 2.48}}}, "structure": {"cell": {"a": 6.813, "c": 19.459}, "sites": [["Ag", "4a", 0, 0, 0], ["Mg", "8c", 0, 0, 0.2704], ["Mg", "8d", 0.2583, 0.25, 0.125], ["As", "4b", 0, 0, 0.5], ["As", "8d", 0.841, 0.25, 0.125], ["O", "16e", 0.0055, 0.1977, 0.1887], ["O", "16e", 0.0479, 0.2162, 0.3503], ["O", "16e", 0.0617, 0.2064, 0.5432]], "relaxed_in": "r²SCAN", "starting_structure": "a guess, made by putting other elements into another crystal's structure, and relaxing or resizing it with learned potentials"}, "ground_state": {"method": "r²SCAN", "program": "dft", "energy_above_hull_meV_per_atom": 0, "magnetic_order": "none"}, "notes_on_the_results": {"notes": ["By Löwdin's projections, As1's p orbital along the axis of Vzz holds 0.67 electrons, and the two across it 0.67 each on average; As2's p orbital along the axis of Vzz holds 0.68 electrons, and the two across it 0.67 each on average. These counts move charge from anions to cations, so they compare only between sites with like neighbours, and to about 0.03 electron. In our tests an imbalance of under 0.2 electron followed the gradient poorly."]}, "run_times": {"this_property": ["r²SCAN single point with electric field gradients (40 atoms, 100 k-points): 26 s on 16 vCPUs (Intel Xeon).", "r²SCAN single point (40 atoms, 100 k-points): 35 s on 16 vCPUs (Intel Xeon).", "Together these used 16 vCPU-minutes."]}}